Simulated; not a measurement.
{"material": "amorphous Ga₀.₆Mg₀.₄O₁.₁₁N₀.₁₂ on GaN", "family": "amorphous insulators on GaN and silicon carbide", "design": {"channel": "GaN", "host": "Ga", "guest": "Mg", "share": 0.4, "nitrogen": 0.1}, "what": "one periodic stack of amorphous Ga₀.₆Mg₀.₄O₁.₁₁N₀.₁₂ and GaN(0001), with two interfaces", "formula": "Ga156Mg24H18N128O75", "method": "Quenched from the melt with the learned potential PET-MAD, and partly relaxed in r²SCAN with the channel's inner planes held. The barriers use this stack's line-up, HSE06 edges for the channel, and dielectric-dependent PBE0 edges for the vibrating glass. The channel is two mirrored halves, whose backs are capped with hydrogen and face each other across a gap.", "check_against_measurements": {"summary": "Barriers for holes were compared with 18 photoemission values from three groups, mostly of simple oxides on GaN. A change of insulator within one group's values was 0.63 eV off, against 1.03 eV for predicting no change, but among the metal oxides alone it was hardly better than predicting no change. Barriers for electrons failed the same check (1.6 eV off, no better than no change), and oxynitrides, the interface's own dipole and the other properties are unchecked.", "properties": {"barrier for holes": {"bar": "missed, with an error in a change of 0.63 eV, where 0.5 was allowed and predicting no change gives 1.03", "least_change_taken_as_resolved": "0.65 eV"}}, "failed": {"barrier for electrons": "an error in a change of 1.63 eV, against a bar of 0.50 and 1.60 for predicting no change"}}, "known_limit": "Against 12 measured cases on GaN and SiC, ten of this method's conduction edges were within about 0.8 eV, as often high as low. MgO's was about 3 eV too low, and that of an oxide of Al and Ti 1.5 eV too high. So a change in the barrier for electrons between insulators was no better than predicting none.", "caveats": ["By our own rule, a cell is partly crystallised if its cations' strongest Bragg peak is over half a perfect crystal's. Glassy ones have 0.15 to 0.4 of it, and some lie between.", "The hybrid's gaps of these glasses can miss those of real films by about 2 eV either way. Silica's is 9.9 eV against a measured 8.9 (Afanas'ev and Stesmans, 2000), and MgO's barriers on GaN are 2.3 eV for holes and 0.1 for electrons, against a measured 1.2 and 2.8 (Supardan and colleagues, 2019)."], "against_photoemission": "This very pair wasn't compared. In the check's Ga₂O₃ on GaN, the insulator's conduction edge over the channel's valence edge is 0.38 eV below one group's measured value, and the barrier for holes is within 0.1 eV of one group's measured value. Nitrogen moves the valence edge, and this design may miss by another amount.", "quench_ps": 13.8, "partly_crystallised": false, "strongest_bragg_peak_of_the_cations": 0.25, "barriers_ev": {"electrons": 0.423, "holes": 0.891}, "r2scan_gap_at_one_k_point_ev": 2.069, "largest_force_left_ev_angstrom": 0.052, "structure_from_learned_potential": {"lattice_angstrom": [[9.567, 5.524, 0.0], [-9.567, 5.524, 0.0], [0.0, 0.0, 46.414]], "sites_fractional": [["Ga", 0.0042, 0.4913, 0.6077], ["Ga", 0.1701, 0.8308, 0.6032], ["Ga", 0.002, 0.9914, 0.6043], ["Ga", 0.1676, 0.3271, 0.6043], ["Ga", 0.3394, 0.6629, 0.6047], ["Ga", 0.3331, 0.1644, 0.6041], ["Ga", 0.5057, 0.497, 0.6023], ["Ga", 0.6689, 0.8293, 0.6039], ["Ga", 0.4988, 0.9971, 0.6051], ["Ga", 0.6687, 0.3279, 0.6038], ["Ga", 0.8379, 0.662, 0.602], ["Ga", 0.8341, 0.1597, 0.6028], ["N", 0.1693, 0.6607, 0.5922], ["N", 0.3342, 0.9978, 0.5901], ["N", 0.1643, 0.1608, 0.59], ["N", 0.3363, 0.4948, 0.5909], ["N", 0.5023, 0.8318, 0.5909], ["N", 0.5029, 0.3303, 0.59], ["N", 0.6701, 0.663, 0.5899], ["N", 0.8359, 0.9933, 0.5904], ["N", 0.6669, 0.1609, 0.5904], ["N", 0.8397, 0.494, 0.591], ["N", 0.0033, 0.8279, 0.5896], ["N", 0.0022, 0.3286, 0.5908], ["Ga", 0.1664, 0.6651, 0.5493], ["Ga", 0.3337, 1.0, 0.5484], ["Ga", 0.1662, 0.1659, 0.5484], ["Ga", 0.3333, 0.4992, 0.5485], ["Ga", 0.5002, 0.8336, 0.5488], ["Ga", 0.5002, 0.3326, 0.5482], ["Ga", 0.6671, 0.6665, 0.5479], ["Ga", 0.834, 0.9991, 0.5484], ["Ga", 0.6663, 0.1656, 0.5485], ["Ga", 0.8348, 0.4986, 0.5488], ["Ga", 0.0008, 0.8333, 0.5479], ["Ga", 0.0005, 0.3335, 0.5488], ["N", 0.0, 0.5, 0.5348], ["N", 0.1667, 0.8333, 0.5348], ["N", 0.0, 0.0, 0.5348], ["N", 0.1667, 0.3333, 0.5348], ["N", 0.3333, 0.6667, 0.5348], ["N", 0.3333, 0.1667, 0.5348], ["N", 0.5, 0.5, 0.5348], ["N", 0.6667, 0.8333, 0.5348], ["N", 0.5, 0.0, 0.5348], ["N", 0.6667, 0.3333, 0.5348], ["N", 0.8333, 0.6667, 0.5348], ["N", 0.8333, 0.1667, 0.5348], ["Ga", 0.0, 0.5, 0.4926], ["Ga", 0.1667, 0.8333, 0.4926], ["Ga", 0.0, 0.0, 0.4926], ["Ga", 0.1667, 0.3333, 0.4926], ["Ga", 0.3333, 0.6667, 0.4926], ["Ga", 0.3333, 0.1667, 0.4926], ["Ga", 0.5, 0.5, 0.4926], ["Ga", 0.6667, 0.8333, 0.4926], ["Ga", 0.5, 0.0, 0.4926], ["Ga", 0.6667, 0.3333, 0.4926], ["Ga", 0.8333, 0.6667, 0.4926], ["Ga", 0.8333, 0.1667, 0.4926], ["N", 0.1667, 0.6667, 0.4788], ["N", 0.3333, 1.0, 0.4788], ["N", 0.1667, 0.1667, 0.4788], ["N", 0.3333, 0.5, 0.4788], ["N", 0.5, 0.8333, 0.4788], ["N", 0.5, 0.3333, 0.4788], ["N", 0.6667, 0.6667, 0.4788], ["N", 0.8333, 1.0, 0.4788], ["N", 0.6667, 0.1667, 0.4788], ["N", 0.8333, 0.5, 0.4788], ["N", 0.0, 0.8333, 0.4788], ["N", 1.0, 0.3333, 0.4788], ["Ga", 0.1667, 0.6667, 0.4366], ["Ga", 0.3333, 1.0, 0.4366], ["Ga", 0.1667, 0.1667, 0.4366], ["Ga", 0.3333, 0.5, 0.4366], ["Ga", 0.5, 0.8333, 0.4366], ["Ga", 0.5, 0.3333, 0.4366], ["Ga", 0.6667, 0.6667, 0.4366], ["Ga", 0.8333, 1.0, 0.4366], ["Ga", 0.6667, 0.1667, 0.4366], ["Ga", 0.8333, 0.5, 0.4366], ["Ga", 0.0, 0.8333, 0.4366], ["Ga", 1.0, 0.3333, 0.4366], ["N", 0.0, 0.5, 0.4229], ["N", 0.1667, 0.8333, 0.4229], ["N", 0.0, 0.0, 0.4229], ["N", 0.1667, 0.3333, 0.4229], ["N", 0.3333, 0.6667, 0.4229], ["N", 0.3333, 0.1667, 0.4229], ["N", 0.5, 0.5, 0.4229], ["N", 0.6667, 0.8333, 0.4229], ["N", 0.5, 0.0, 0.4229], ["N", 0.6667, 0.3333, 0.4229], ["N", 0.8333, 0.6667, 0.4229], ["N", 0.8333, 0.1667, 0.4229], ["Ga", 0.0, 0.5, 0.3807], ["Ga", 0.1667, 0.8333, 0.3807], ["Ga", 0.0, 0.0, 0.3807], ["Ga", 0.1667, 0.3333, 0.3807], ["Ga", 0.3333, 0.6667, 0.3807], ["Ga", 0.3333, 0.1667, 0.3807], ["Ga", 0.5, 0.5, 0.3807], ["Ga", 0.6667, 0.8333, 0.3807], ["Ga", 0.5, 0.0, 0.3807], ["Ga", 0.6667, 0.3333, 0.3807], ["Ga", 0.8333, 0.6667, 0.3807], ["Ga", 0.8333, 0.1667, 0.3807], ["N", 0.1667, 0.6667, 0.3669], ["N", 0.3333, 1.0, 0.3669], ["N", 0.1667, 0.1667, 0.3669], ["N", 0.3333, 0.5, 0.3669], ["N", 0.5, 0.8333, 0.3669], ["N", 0.5, 0.3333, 0.3669], ["N", 0.6667, 0.6667, 0.3669], ["N", 0.8333, 1.0, 0.3669], ["N", 0.6667, 0.1667, 0.3669], ["N", 0.8333, 0.5, 0.3669], ["N", 0.0, 0.8333, 0.3669], ["N", 1.0, 0.3333, 0.3669], ["H", 0.3333, 1.0, 0.3449], ["H", 0.1667, 0.1667, 0.3449], ["H", 0.3333, 0.5, 0.3449], ["H", 0.5, 0.8333, 0.3449], ["H", 0.6667, 0.6667, 0.3449], ["H", 0.6667, 0.1667, 0.3449], ["H", 0.8333, 0.5, 0.3449], ["H", 0.0, 0.8333, 0.3449], ["H", 1.0, 0.3333, 0.3449], ["Ga", 0.0015, 0.5048, 0.0011], ["Ga", 0.1688, 0.8355, 0.0035], ["Ga", 0.9956, 0.9967, 0.9999], ["Ga", 0.1682, 0.3341, 0.0017], ["Ga", 0.3341, 0.6646, 0.9978], ["Ga", 0.334, 0.1654, 0.9986], ["Ga", 0.4973, 0.4971, 0.9984], ["Ga", 0.665, 0.8303, 0.0007], ["Ga", 0.5006, 0.9978, 0.9993], ["Ga", 0.6657, 0.3331, 0.9985], ["Ga", 0.8321, 0.6678, 0.0002], ["Ga", 0.8375, 0.1716, 0.9997], ["N", 0.1702, 0.6676, 0.0142], ["N", 0.3375, 0.0018, 0.0145], ["N", 0.1646, 0.1637, 0.0137], ["N", 0.3349, 0.5022, 0.0139], ["N", 0.4979, 0.8307, 0.0134], ["N", 0.5004, 0.3324, 0.0132], ["N", 0.6655, 0.6636, 0.0136], ["N", 0.8312, 0.0011, 0.0133], ["N", 0.6684, 0.1678, 0.0126], ["N", 0.8313, 0.5006, 0.0132], ["N", 0.9974, 0.8316, 0.0145], ["N", 0.001, 0.3371, 0.0144], ["Ga", 0.168, 0.6663, 0.0561], ["Ga", 0.3349, 0.0014, 0.0561], ["Ga", 0.1669, 0.166, 0.0556], ["Ga", 0.3343, 0.5012, 0.0557], ["Ga", 0.499, 0.8327, 0.0555], ["Ga", 0.5, 0.3333, 0.0552], ["Ga", 0.6661, 0.6656, 0.0557], ["Ga", 0.8332, 0.0004, 0.0557], ["Ga", 0.6669, 0.167, 0.0552], ["Ga", 0.8326, 0.4998, 0.0557], ["Ga", 0.9991, 0.8331, 0.0564], ["Ga", 0.0002, 0.3336, 0.0562], ["N", 0.0, 0.5, 0.0697], ["N", 0.1667, 0.8333, 0.0697], ["N", 0.0, 0.0, 0.0697], ["N", 0.1667, 0.3333, 0.0697], ["N", 0.3333, 0.6667, 0.0697], ["N", 0.3333, 0.1667, 0.0697], ["N", 0.5, 0.5, 0.0697], ["N", 0.6667, 0.8333, 0.0697], ["N", 0.5, 0.0, 0.0697], ["N", 0.6667, 0.3333, 0.0697], ["N", 0.8333, 0.6667, 0.0697], ["N", 0.8333, 0.1667, 0.0697], ["Ga", 0.0, 0.5, 0.1119], ["Ga", 0.1667, 0.8333, 0.1119], ["Ga", 0.0, 0.0, 0.1119], ["Ga", 0.1667, 0.3333, 0.1119], ["Ga", 0.3333, 0.6667, 0.1119], ["Ga", 0.3333, 0.1667, 0.1119], ["Ga", 0.5, 0.5, 0.1119], ["Ga", 0.6667, 0.8333, 0.1119], ["Ga", 0.5, 0.0, 0.1119], ["Ga", 0.6667, 0.3333, 0.1119], ["Ga", 0.8333, 0.6667, 0.1119], ["Ga", 0.8333, 0.1667, 0.1119], ["N", 0.1667, 0.6667, 0.1257], ["N", 0.3333, 1.0, 0.1257], ["N", 0.1667, 0.1667, 0.1257], ["N", 0.3333, 0.5, 0.1257], ["N", 0.5, 0.8333, 0.1257], ["N", 0.5, 0.3333, 0.1257], ["N", 0.6667, 0.6667, 0.1257], ["N", 0.8333, 1.0, 0.1257], ["N", 0.6667, 0.1667, 0.1257], ["N", 0.8333, 0.5, 0.1257], ["N", 0.0, 0.8333, 0.1257], ["N", 1.0, 0.3333, 0.1257], ["Ga", 0.1667, 0.6667, 0.1679], ["Ga", 0.3333, 1.0, 0.1679], ["Ga", 0.1667, 0.1667, 0.1679], ["Ga", 0.3333, 0.5, 0.1679], ["Ga", 0.5, 0.8333, 0.1679], ["Ga", 0.5, 0.3333, 0.1679], ["Ga", 0.6667, 0.6667, 0.1679], ["Ga", 0.8333, 1.0, 0.1679], ["Ga", 0.6667, 0.1667, 0.1679], ["Ga", 0.8333, 0.5, 0.1679], ["Ga", 0.0, 0.8333, 0.1679], ["Ga", 1.0, 0.3333, 0.1679], ["N", 0.0, 0.5, 0.1817], ["N", 0.1667, 0.8333, 0.1817], ["N", 0.0, 0.0, 0.1817], ["N", 0.1667, 0.3333, 0.1817], ["N", 0.3333, 0.6667, 0.1817], ["N", 0.3333, 0.1667, 0.1817], ["N", 0.5, 0.5, 0.1817], ["N", 0.6667, 0.8333, 0.1817], ["N", 0.5, 0.0, 0.1817], ["N", 0.6667, 0.3333, 0.1817], ["N", 0.8333, 0.6667, 0.1817], ["N", 0.8333, 0.1667, 0.1817], ["Ga", 0.0, 0.5, 0.2238], ["Ga", 0.1667, 0.8333, 0.2238], ["Ga", 0.0, 0.0, 0.2238], ["Ga", 0.1667, 0.3333, 0.2238], ["Ga", 0.3333, 0.6667, 0.2238], ["Ga", 0.3333, 0.1667, 0.2238], ["Ga", 0.5, 0.5, 0.2238], ["Ga", 0.6667, 0.8333, 0.2238], ["Ga", 0.5, 0.0, 0.2238], ["Ga", 0.6667, 0.3333, 0.2238], ["Ga", 0.8333, 0.6667, 0.2238], ["Ga", 0.8333, 0.1667, 0.2238], ["N", 0.1667, 0.6667, 0.2376], ["N", 0.3333, 1.0, 0.2376], ["N", 0.1667, 0.1667, 0.2376], ["N", 0.3333, 0.5, 0.2376], ["N", 0.5, 0.8333, 0.2376], ["N", 0.5, 0.3333, 0.2376], ["N", 0.6667, 0.6667, 0.2376], ["N", 0.8333, 1.0, 0.2376], ["N", 0.6667, 0.1667, 0.2376], ["N", 0.8333, 0.5, 0.2376], ["N", 0.0, 0.8333, 0.2376], ["N", 1.0, 0.3333, 0.2376], ["H", 0.3333, 1.0, 0.2596], ["H", 0.1667, 0.1667, 0.2596], ["H", 0.3333, 0.5, 0.2596], ["H", 0.5, 0.8333, 0.2596], ["H", 0.6667, 0.6667, 0.2596], ["H", 0.6667, 0.1667, 0.2596], ["H", 0.8333, 0.5, 0.2596], ["H", 0.0, 0.8333, 0.2596], ["H", 1.0, 0.3333, 0.2596], ["Ga", 0.1752, 0.0065, 0.9469], ["O", 0.7129, 0.9743, 0.7999], ["O", 0.173, 0.3482, 0.962], ["O", 0.1723, 0.1333, 0.7443], ["Mg", 0.3076, 0.593, 0.912], ["Ga", 0.5149, 0.6807, 0.6622], ["O", 0.4378, 0.2394, 0.9031], ["O", 0.6791, 0.338, 0.9575], ["Ga", 0.039, 0.449, 0.7546], ["N", 0.0053, 0.5196, 0.9594], ["Ga", 0.1432, 0.807, 0.8859], ["O", 0.5224, 0.0522, 0.9025], ["Ga", 0.4692, 0.4093, 0.8897], ["O", 0.0311, 0.2705, 0.853], ["O", 0.9891, 0.9543, 0.644], ["O", 0.874, 0.7604, 0.7938], ["Mg", 0.5034, 0.9495, 0.7701], ["O", 0.7939, 0.2354, 0.8264], ["O", 0.9966, 0.0471, 0.813], ["O", 0.2756, 0.941, 0.8614], ["Ga", 0.5154, 0.9382, 0.71], ["Mg", 0.3818, 0.9891, 0.82], ["Ga", 0.7036, 0.6203, 0.7794], ["Ga", 0.8324, 0.4969, 0.9442], ["Mg", 0.5105, 0.2753, 0.7814], ["O", 0.0431, 0.6717, 0.6878], ["Mg", 0.6874, 0.8221, 0.7235], ["O", 0.1605, 0.8375, 0.9636], ["O", 0.0735, 0.6643, 0.7998], ["O", 0.4834, 0.1868, 0.8433], ["O", 0.4804, 0.4883, 0.9594], ["O", 0.5146, 0.9996, 0.9593], ["O", 0.5165, 0.745, 0.9102], ["O", 0.6496, 0.4552, 0.7963], ["O", 0.669, 0.8156, 0.6434], ["Ga", 0.9938, 0.7944, 0.6633], ["O", 0.2094, 0.711, 0.9067], ["O", 0.9003, 0.5614, 0.9065], ["Ga", 0.2448, 0.6665, 0.796], ["O", 0.3229, 0.6769, 0.9568], ["Mg", 0.8245, 0.9758, 0.6655], ["N", 0.0403, 0.802, 0.7409], ["O", 0.6917, 0.9748, 0.6952], ["O", 0.2106, 0.6169, 0.7554], ["O", 0.902, 0.4741, 0.736], ["Mg", 0.8652, 0.099, 0.835], ["Ga", 0.1416, 0.264, 0.8819], ["O", 0.4505, 0.4323, 0.8511], ["N", 0.4107, 0.8251, 0.8063], ["Mg", 0.3678, 0.474, 0.7905], ["Mg", 0.1623, 0.1176, 0.7879], ["Ga", 0.5594, 0.8808, 0.9405], ["O", 0.9924, 0.1411, 0.6862], ["O", 0.9058, 0.8327, 0.6953], ["O", 0.843, 0.6514, 0.642], ["O", 0.207, 0.1574, 0.8596], ["O", 0.3421, 0.2797, 0.798], ["Ga", 0.6947, 0.4945, 0.6601], ["O", 0.3093, 0.4096, 0.9026], ["Mg", 0.9427, 0.6235, 0.8316], ["Mg", 0.2016, 0.6747, 0.664], ["N", 0.7396, 0.4985, 0.6984], ["Ga", 0.0278, 0.9635, 0.7274], ["O", 0.6331, 0.539, 0.9042], ["O", 0.7378, 0.1624, 0.7491], ["O", 0.5457, 0.1236, 0.7905], ["Mg", 0.5249, 0.4749, 0.7212], ["O", 0.5604, 0.6451, 0.7967], ["Ga", 0.9135, 0.0757, 0.9379], ["Ga", 0.6705, 0.8321, 0.8842], ["Ga", 0.8612, 0.6681, 0.7214], ["O", 0.2233, 0.4986, 0.81], ["O", 0.0372, 0.4755, 0.6475], ["Ga", 0.8059, 0.6316, 0.8839], ["O", 0.8545, 0.297, 0.6891], ["O", 0.4889, 0.0143, 0.6447], ["O", 0.9624, 0.3384, 0.7865], ["Ga", 0.2214, 0.3123, 0.7298], ["Mg", 0.6172, 0.5692, 0.8327], ["O", 0.8062, 0.7926, 0.9021], ["Ga", 0.3379, 0.022, 0.6611], ["Mg", 0.6936, 0.2918, 0.7276], ["O", 0.173, 0.3169, 0.6449], ["O", 0.0672, 0.3319, 0.7291], ["O", 0.5104, 0.2882, 0.7387], ["O", 0.5308, 0.8366, 0.741], ["Mg", 0.8534, 0.9332, 0.7854], ["O", 0.3548, 0.6581, 0.6446], ["O", 0.3641, 0.9599, 0.7421], ["Mg", 0.5119, 0.1687, 0.9385], ["Ga", 0.5647, 0.8059, 0.8173], ["Ga", 0.0599, 0.8031, 0.7816], ["O", 0.7362, 0.0038, 0.9203], ["O", 0.7017, 0.652, 0.7408], ["Ga", 0.0355, 0.3724, 0.9468], ["Ga", 0.704, 0.1075, 0.8922], ["Ga", 0.3508, 0.3401, 0.6587], ["O", 0.19, 0.9624, 0.8025], ["O", 0.5208, 0.647, 0.6997], ["Ga", 0.0371, 0.3911, 0.8243], ["N", 0.3353, 0.1606, 0.958], ["O", 0.3685, 0.4691, 0.7474], ["Ga", 0.415, 0.0973, 0.8795], ["Ga", 0.9557, 0.4411, 0.8862], ["O", 0.8192, 0.6562, 0.9569], ["O", 0.8831, 0.2017, 0.9595], ["O", 0.3361, 0.3314, 0.6976], ["Mg", 0.8738, 0.1456, 0.722], ["O", 0.0816, 0.4221, 0.9084], ["Mg", 0.1326, 0.1015, 0.6694], ["N", 0.319, 0.1684, 0.6441], ["O", 0.6719, 0.3331, 0.6434], ["Ga", 0.1672, 0.6923, 0.9461], ["O", 0.0507, 0.1488, 0.9113], ["O", 0.6531, 0.8095, 0.9614], ["O", 0.6255, 0.7403, 0.8489], ["O", 0.541, 0.118, 0.6996], ["O", 0.1739, 0.8354, 0.644], ["N", 0.2297, 0.0006, 0.6957], ["O", 0.8742, 0.9699, 0.7426], ["Ga", 0.3859, 0.1186, 0.7217], ["Ga", 0.2052, 0.8317, 0.7187], ["O", 0.3271, 0.7794, 0.6989], ["Mg", 0.3172, 0.326, 0.9426], ["O", 0.7252, 0.9995, 0.865], ["Ga", 0.9095, 0.4825, 0.6954], ["Ga", 0.7458, 0.1797, 0.789], ["O", 0.092, 0.8926, 0.9144], ["Ga", 0.3587, 0.2575, 0.837], ["Mg", 0.088, 0.968, 0.8412], ["Mg", 0.3739, 0.6489, 0.731], ["Mg", 0.6159, 0.6429, 0.9376], ["Mg", 0.6728, 0.1645, 0.665], ["Ga", 0.9191, 0.8206, 0.9343], ["O", 0.9927, 0.7706, 0.8613], ["O", 0.7743, 0.292, 0.885], ["O", 0.7548, 0.5266, 0.8502], ["N", 0.9875, 0.9775, 0.9587], ["O", 0.8328, 0.1493, 0.6424], ["O", 0.0092, 0.5087, 0.8497], ["Ga", 0.9922, 0.2891, 0.6637], ["O", 0.5189, 0.5022, 0.6455], ["Mg", 0.6988, 0.3195, 0.8464]]}, "structure_after_r2scan": {"lattice_angstrom": [[9.567, 5.524, 0.0], [-9.567, 5.524, 0.0], [0.0, 0.0, 46.414]], "sites_fractional": [["Ga", 0.0028, 0.494, 0.6081], ["Ga", 0.1692, 0.8338, 0.6037], ["Ga", 0.0008, 0.994, 0.6045], ["Ga", 0.1659, 0.3291, 0.6044], ["Ga", 0.3375, 0.6651, 0.6051], ["Ga", 0.3322, 0.1674, 0.6046], ["Ga", 0.5045, 0.4997, 0.6026], ["Ga", 0.6681, 0.8317, 0.6042], ["Ga", 0.4974, 0.9992, 0.6055], ["Ga", 0.6676, 0.33, 0.6041], ["Ga", 0.8369, 0.6644, 0.6023], ["Ga", 0.833, 0.1619, 0.6031], ["N", 0.168, 0.6632, 0.5924], ["N", 0.3335, 0.0006, 0.5903], ["N", 0.1633, 0.1631, 0.5901], ["N", 0.3351, 0.4971, 0.5911], ["N", 0.5011, 0.8337, 0.5912], ["N", 0.5021, 0.3329, 0.5902], ["N", 0.6691, 0.6654, 0.5901], ["N", 0.8349, 0.9957, 0.5905], ["N", 0.6659, 0.163, 0.5907], ["N", 0.8387, 0.4964, 0.5912], ["N", 0.0024, 0.8304, 0.5898], ["N", 0.0011, 0.3313, 0.591], ["Ga", 0.1662, 0.6655, 0.5495], ["Ga", 0.3337, 0.0004, 0.5486], ["Ga", 0.1661, 0.1661, 0.5485], ["Ga", 0.3332, 0.4995, 0.5486], ["Ga", 0.5001, 0.834, 0.549], ["Ga", 0.5002, 0.3329, 0.5483], ["Ga", 0.667, 0.6668, 0.5481], ["Ga", 0.8338, 0.9994, 0.5485], ["Ga", 0.666, 0.1659, 0.5487], ["Ga", 0.8347, 0.499, 0.549], ["Ga", 0.0007, 0.8336, 0.5481], ["Ga", 0.0004, 0.3338, 0.5489], ["N", 0.0, 0.5, 0.5348], ["N", 0.1667, 0.8333, 0.5348], ["N", 0.0, 0.0, 0.5348], ["N", 0.1667, 0.3333, 0.5348], ["N", 0.3333, 0.6667, 0.5348], ["N", 0.3333, 0.1667, 0.5348], ["N", 0.5, 0.5, 0.5348], ["N", 0.6667, 0.8333, 0.5348], ["N", 0.5, 0.0, 0.5348], ["N", 0.6667, 0.3333, 0.5348], ["N", 0.8333, 0.6667, 0.5348], ["N", 0.8333, 0.1667, 0.5348], ["Ga", 0.0, 0.5, 0.4926], ["Ga", 0.1667, 0.8333, 0.4926], ["Ga", 0.0, 0.0, 0.4926], ["Ga", 0.1667, 0.3333, 0.4926], ["Ga", 0.3333, 0.6667, 0.4926], ["Ga", 0.3333, 0.1667, 0.4926], ["Ga", 0.5, 0.5, 0.4926], ["Ga", 0.6667, 0.8333, 0.4926], ["Ga", 0.5, 0.0, 0.4926], ["Ga", 0.6667, 0.3333, 0.4926], ["Ga", 0.8333, 0.6667, 0.4926], ["Ga", 0.8333, 0.1667, 0.4926], ["N", 0.1667, 0.6667, 0.4788], ["N", 0.3333, 1.0, 0.4788], ["N", 0.1667, 0.1667, 0.4788], ["N", 0.3333, 0.5, 0.4788], ["N", 0.5, 0.8333, 0.4788], ["N", 0.5, 0.3333, 0.4788], ["N", 0.6667, 0.6667, 0.4788], ["N", 0.8333, 1.0, 0.4788], ["N", 0.6667, 0.1667, 0.4788], ["N", 0.8333, 0.5, 0.4788], ["N", 0.0, 0.8333, 0.4788], ["N", 1.0, 0.3333, 0.4788], ["Ga", 0.1667, 0.6667, 0.4366], ["Ga", 0.3333, 1.0, 0.4366], ["Ga", 0.1667, 0.1667, 0.4366], ["Ga", 0.3333, 0.5, 0.4366], ["Ga", 0.5, 0.8333, 0.4366], ["Ga", 0.5, 0.3333, 0.4366], ["Ga", 0.6667, 0.6667, 0.4366], ["Ga", 0.8333, 1.0, 0.4366], ["Ga", 0.6667, 0.1667, 0.4366], ["Ga", 0.8333, 0.5, 0.4366], ["Ga", 0.0, 0.8333, 0.4366], ["Ga", 1.0, 0.3333, 0.4366], ["N", 0.0, 0.5, 0.4229], ["N", 0.1667, 0.8333, 0.4229], ["N", 0.0, 0.0, 0.4229], ["N", 0.1667, 0.3333, 0.4229], ["N", 0.3333, 0.6667, 0.4229], ["N", 0.3333, 0.1667, 0.4229], ["N", 0.5, 0.5, 0.4229], ["N", 0.6667, 0.8333, 0.4229], ["N", 0.5, 0.0, 0.4229], ["N", 0.6667, 0.3333, 0.4229], ["N", 0.8333, 0.6667, 0.4229], ["N", 0.8333, 0.1667, 0.4229], ["Ga", 0.0, 0.5, 0.3807], ["Ga", 0.1667, 0.8333, 0.3807], ["Ga", 0.0, 0.0, 0.3807], ["Ga", 0.1667, 0.3333, 0.3807], ["Ga", 0.3333, 0.6667, 0.3807], ["Ga", 0.3333, 0.1667, 0.3807], ["Ga", 0.5, 0.5, 0.3807], ["Ga", 0.6667, 0.8333, 0.3807], ["Ga", 0.5, 0.0, 0.3807], ["Ga", 0.6667, 0.3333, 0.3807], ["Ga", 0.8333, 0.6667, 0.3807], ["Ga", 0.8333, 0.1667, 0.3807], ["N", 0.1667, 0.6667, 0.3669], ["N", 0.3333, 1.0, 0.3669], ["N", 0.1667, 0.1667, 0.3669], ["N", 0.3333, 0.5, 0.3669], ["N", 0.5, 0.8333, 0.3669], ["N", 0.5, 0.3333, 0.3669], ["N", 0.6667, 0.6667, 0.3669], ["N", 0.8333, 1.0, 0.3669], ["N", 0.6667, 0.1667, 0.3669], ["N", 0.8333, 0.5, 0.3669], ["N", 0.0, 0.8333, 0.3669], ["N", 1.0, 0.3333, 0.3669], ["H", 0.3333, 1.0, 0.3449], ["H", 0.1667, 0.1667, 0.3449], ["H", 0.3333, 0.5, 0.3449], ["H", 0.5, 0.8333, 0.3449], ["H", 0.6667, 0.6667, 0.3449], ["H", 0.6667, 0.1667, 0.3449], ["H", 0.8333, 0.5, 0.3449], ["H", 0.0, 0.8333, 0.3449], ["H", 1.0, 0.3333, 0.3449], ["Ga", 0.0001, 0.5072, 0.001], ["Ga", 0.1678, 0.838, 0.0036], ["Ga", 0.994, 0.9994, 0.9999], ["Ga", 0.167, 0.3369, 0.0015], ["Ga", 0.3323, 0.6671, 0.9976], ["Ga", 0.3324, 0.1679, 0.9989], ["Ga", 0.4962, 0.4994, 0.9984], ["Ga", 0.6632, 0.8326, 0.0008], ["Ga", 0.4993, 0.0005, 0.9995], ["Ga", 0.6649, 0.3356, 0.9987], ["Ga", 0.8312, 0.6706, 0.0002], ["Ga", 0.8369, 0.1743, 0.9999], ["N", 0.1689, 0.6699, 0.0143], ["N", 0.3364, 0.0041, 0.0146], ["N", 0.1628, 0.1664, 0.0138], ["N", 0.334, 0.5048, 0.0139], ["N", 0.4963, 0.8328, 0.0135], ["N", 0.4996, 0.3347, 0.0133], ["N", 0.6647, 0.6662, 0.0136], ["N", 0.8297, 0.0034, 0.0135], ["N", 0.6678, 0.1703, 0.0128], ["N", 0.8304, 0.5033, 0.0133], ["N", 0.9965, 0.8343, 0.0145], ["N", 0.0004, 0.3398, 0.0145], ["Ga", 0.1679, 0.6666, 0.0561], ["Ga", 0.3349, 0.0016, 0.0561], ["Ga", 0.1665, 0.1665, 0.0556], ["Ga", 0.3341, 0.5015, 0.0556], ["Ga", 0.4986, 0.8329, 0.0555], ["Ga", 0.4999, 0.3336, 0.0552], ["Ga", 0.6659, 0.6659, 0.0556], ["Ga", 0.833, 0.0007, 0.0557], ["Ga", 0.6668, 0.1673, 0.0553], ["Ga", 0.8324, 0.5002, 0.0557], ["Ga", 0.9988, 0.8333, 0.0563], ["Ga", 0.0002, 0.334, 0.0562], ["N", 0.0, 0.5, 0.0697], ["N", 0.1667, 0.8333, 0.0697], ["N", 0.0, 0.0, 0.0697], ["N", 0.1667, 0.3333, 0.0697], ["N", 0.3333, 0.6667, 0.0697], ["N", 0.3333, 0.1667, 0.0697], ["N", 0.5, 0.5, 0.0697], ["N", 0.6667, 0.8333, 0.0697], ["N", 0.5, 0.0, 0.0697], ["N", 0.6667, 0.3333, 0.0697], ["N", 0.8333, 0.6667, 0.0697], ["N", 0.8333, 0.1667, 0.0697], ["Ga", 0.0, 0.5, 0.1119], ["Ga", 0.1667, 0.8333, 0.1119], ["Ga", 0.0, 0.0, 0.1119], ["Ga", 0.1667, 0.3333, 0.1119], ["Ga", 0.3333, 0.6667, 0.1119], ["Ga", 0.3333, 0.1667, 0.1119], ["Ga", 0.5, 0.5, 0.1119], ["Ga", 0.6667, 0.8333, 0.1119], ["Ga", 0.5, 0.0, 0.1119], ["Ga", 0.6667, 0.3333, 0.1119], ["Ga", 0.8333, 0.6667, 0.1119], ["Ga", 0.8333, 0.1667, 0.1119], ["N", 0.1667, 0.6667, 0.1257], ["N", 0.3333, 1.0, 0.1257], ["N", 0.1667, 0.1667, 0.1257], ["N", 0.3333, 0.5, 0.1257], ["N", 0.5, 0.8333, 0.1257], ["N", 0.5, 0.3333, 0.1257], ["N", 0.6667, 0.6667, 0.1257], ["N", 0.8333, 1.0, 0.1257], ["N", 0.6667, 0.1667, 0.1257], ["N", 0.8333, 0.5, 0.1257], ["N", 0.0, 0.8333, 0.1257], ["N", 1.0, 0.3333, 0.1257], ["Ga", 0.1667, 0.6667, 0.1679], ["Ga", 0.3333, 1.0, 0.1679], ["Ga", 0.1667, 0.1667, 0.1679], ["Ga", 0.3333, 0.5, 0.1679], ["Ga", 0.5, 0.8333, 0.1679], ["Ga", 0.5, 0.3333, 0.1679], ["Ga", 0.6667, 0.6667, 0.1679], ["Ga", 0.8333, 1.0, 0.1679], ["Ga", 0.6667, 0.1667, 0.1679], ["Ga", 0.8333, 0.5, 0.1679], ["Ga", 0.0, 0.8333, 0.1679], ["Ga", 1.0, 0.3333, 0.1679], ["N", 0.0, 0.5, 0.1817], ["N", 0.1667, 0.8333, 0.1817], ["N", 0.0, 0.0, 0.1817], ["N", 0.1667, 0.3333, 0.1817], ["N", 0.3333, 0.6667, 0.1817], ["N", 0.3333, 0.1667, 0.1817], ["N", 0.5, 0.5, 0.1817], ["N", 0.6667, 0.8333, 0.1817], ["N", 0.5, 0.0, 0.1817], ["N", 0.6667, 0.3333, 0.1817], ["N", 0.8333, 0.6667, 0.1817], ["N", 0.8333, 0.1667, 0.1817], ["Ga", 0.0, 0.5, 0.2238], ["Ga", 0.1667, 0.8333, 0.2238], ["Ga", 0.0, 0.0, 0.2238], ["Ga", 0.1667, 0.3333, 0.2238], ["Ga", 0.3333, 0.6667, 0.2238], ["Ga", 0.3333, 0.1667, 0.2238], ["Ga", 0.5, 0.5, 0.2238], ["Ga", 0.6667, 0.8333, 0.2238], ["Ga", 0.5, 0.0, 0.2238], ["Ga", 0.6667, 0.3333, 0.2238], ["Ga", 0.8333, 0.6667, 0.2238], ["Ga", 0.8333, 0.1667, 0.2238], ["N", 0.1667, 0.6667, 0.2376], ["N", 0.3333, 1.0, 0.2376], ["N", 0.1667, 0.1667, 0.2376], ["N", 0.3333, 0.5, 0.2376], ["N", 0.5, 0.8333, 0.2376], ["N", 0.5, 0.3333, 0.2376], ["N", 0.6667, 0.6667, 0.2376], ["N", 0.8333, 1.0, 0.2376], ["N", 0.6667, 0.1667, 0.2376], ["N", 0.8333, 0.5, 0.2376], ["N", 0.0, 0.8333, 0.2376], ["N", 1.0, 0.3333, 0.2376], ["H", 0.3333, 1.0, 0.2596], ["H", 0.1667, 0.1667, 0.2596], ["H", 0.3333, 0.5, 0.2596], ["H", 0.5, 0.8333, 0.2596], ["H", 0.6667, 0.6667, 0.2596], ["H", 0.6667, 0.1667, 0.2596], ["H", 0.8333, 0.5, 0.2596], ["H", 0.0, 0.8333, 0.2596], ["H", 1.0, 0.3333, 0.2596], ["Ga", 0.172, 0.0109, 0.947], ["O", 0.7071, 0.9862, 0.8001], ["O", 0.1719, 0.3543, 0.962], ["O", 0.1649, 0.1429, 0.7441], ["Mg", 0.3049, 0.6042, 0.9111], ["Ga", 0.5121, 0.6874, 0.6623], ["O", 0.4278, 0.2496, 0.904], ["O", 0.6774, 0.3435, 0.9579], ["Ga", 0.0361, 0.4652, 0.7539], ["N", 0.0022, 0.5236, 0.9595], ["Ga", 0.1376, 0.8143, 0.8855], ["O", 0.5172, 0.0647, 0.9027], ["Ga", 0.4642, 0.4197, 0.8893], ["O", 0.0261, 0.284, 0.853], ["O", 0.9878, 0.9609, 0.6442], ["O", 0.8695, 0.7735, 0.7942], ["Mg", 0.5093, 0.9645, 0.7711], ["O", 0.7913, 0.2492, 0.8266], ["O", 0.9917, 0.0611, 0.8129], ["O", 0.2698, 0.9523, 0.8618], ["Ga", 0.5137, 0.9481, 0.7108], ["Mg", 0.3772, 0.0017, 0.82], ["Ga", 0.7, 0.6338, 0.779], ["Ga", 0.8299, 0.5026, 0.944], ["Mg", 0.5078, 0.2899, 0.7811], ["O", 0.038, 0.6792, 0.6875], ["Mg", 0.6849, 0.8294, 0.7232], ["O", 0.1592, 0.8425, 0.9639], ["O", 0.0706, 0.6791, 0.8003], ["O", 0.4778, 0.1991, 0.844], ["O", 0.4786, 0.4923, 0.9596], ["O", 0.5123, 0.0053, 0.9597], ["O", 0.5137, 0.7536, 0.9102], ["O", 0.6471, 0.4692, 0.7963], ["O", 0.6672, 0.8214, 0.6438], ["Ga", 0.9898, 0.8002, 0.6636], ["O", 0.2045, 0.7184, 0.9064], ["O", 0.896, 0.5704, 0.9066], ["Ga", 0.2409, 0.6806, 0.7959], ["O", 0.3186, 0.6824, 0.9569], ["Mg", 0.8239, 0.9801, 0.666], ["N", 0.0382, 0.813, 0.7413], ["O", 0.6894, 0.9844, 0.6952], ["O", 0.2073, 0.6326, 0.7553], ["O", 0.901, 0.4913, 0.7348], ["Mg", 0.859, 0.1113, 0.8349], ["Ga", 0.1362, 0.2769, 0.882], ["O", 0.4461, 0.4439, 0.8509], ["N", 0.4064, 0.8376, 0.8071], ["Mg", 0.3618, 0.4862, 0.7901], ["Mg", 0.1575, 0.1306, 0.7876], ["Ga", 0.558, 0.8887, 0.9405], ["O", 0.9918, 0.1475, 0.687], ["O", 0.9021, 0.8403, 0.6953], ["O", 0.8396, 0.657, 0.6422], ["O", 0.2018, 0.1699, 0.8598], ["O", 0.3377, 0.2925, 0.7978], ["Ga", 0.6903, 0.4989, 0.6598], ["O", 0.3055, 0.4216, 0.9026], ["Mg", 0.936, 0.6345, 0.8314], ["Mg", 0.2004, 0.6854, 0.6647], ["N", 0.7354, 0.5024, 0.698], ["Ga", 0.0206, 0.9706, 0.7273], ["O", 0.6282, 0.546, 0.9043], ["O", 0.734, 0.1765, 0.749], ["O", 0.5453, 0.1404, 0.7911], ["Mg", 0.5201, 0.4851, 0.721], ["O", 0.5558, 0.6568, 0.7964], ["Ga", 0.911, 0.0813, 0.9376], ["Ga", 0.6671, 0.8418, 0.8839], ["Ga", 0.8619, 0.6696, 0.7219], ["O", 0.2179, 0.5113, 0.8099], ["O", 0.0315, 0.4801, 0.6484], ["Ga", 0.8005, 0.6402, 0.884], ["O", 0.8512, 0.3013, 0.6894], ["O", 0.4871, 0.0184, 0.645], ["O", 0.9552, 0.3596, 0.7863], ["Ga", 0.2161, 0.3219, 0.7294], ["Mg", 0.6132, 0.5793, 0.8322], ["O", 0.8003, 0.8004, 0.9027], ["Ga", 0.3372, 0.0286, 0.6615], ["Mg", 0.6901, 0.3042, 0.7263], ["O", 0.1694, 0.3219, 0.645], ["O", 0.0633, 0.3447, 0.7293], ["O", 0.5069, 0.2999, 0.7385], ["O", 0.5305, 0.8468, 0.7416], ["Mg", 0.8481, 0.9463, 0.7854], ["O", 0.3509, 0.6635, 0.6451], ["O", 0.3668, 0.9729, 0.7426], ["Mg", 0.5085, 0.1763, 0.9387], ["Ga", 0.5606, 0.8168, 0.8171], ["Ga", 0.0553, 0.8165, 0.782], ["O", 0.7325, 0.0139, 0.9206], ["O", 0.7009, 0.6589, 0.7403], ["Ga", 0.0335, 0.377, 0.9463], ["Ga", 0.6982, 0.1169, 0.8925], ["Ga", 0.3471, 0.3465, 0.6586], ["O", 0.1855, 0.9764, 0.8028], ["O", 0.5186, 0.6572, 0.6999], ["Ga", 0.0316, 0.405, 0.8242], ["N", 0.3317, 0.1647, 0.9585], ["O", 0.3626, 0.4794, 0.7472], ["Ga", 0.4079, 0.1091, 0.88], ["Ga", 0.9504, 0.4498, 0.8859], ["O", 0.8178, 0.6613, 0.9574], ["O", 0.883, 0.2065, 0.9601], ["O", 0.3327, 0.3423, 0.6974], ["Mg", 0.8688, 0.1548, 0.7221], ["O", 0.075, 0.4277, 0.908], ["Mg", 0.1312, 0.1069, 0.6698], ["N", 0.3185, 0.1752, 0.6446], ["O", 0.6701, 0.3372, 0.6437], ["Ga", 0.1626, 0.6969, 0.9457], ["O", 0.049, 0.1595, 0.9115], ["O", 0.649, 0.8146, 0.9616], ["O", 0.623, 0.7509, 0.8487], ["O", 0.5391, 0.1273, 0.6995], ["O", 0.1725, 0.8428, 0.6443], ["N", 0.2299, 0.0088, 0.6962], ["O", 0.8682, 0.9784, 0.7427], ["Ga", 0.386, 0.1289, 0.7216], ["Ga", 0.2052, 0.8436, 0.72], ["O", 0.3244, 0.7879, 0.6997], ["Mg", 0.3156, 0.3306, 0.9418], ["O", 0.7211, 0.0103, 0.8653], ["Ga", 0.906, 0.4883, 0.6934], ["Ga", 0.7454, 0.2019, 0.7887], ["O", 0.0872, 0.8963, 0.9148], ["Ga", 0.3528, 0.2689, 0.8368], ["Mg", 0.0828, 0.9802, 0.8412], ["Mg", 0.3706, 0.661, 0.731], ["Mg", 0.6097, 0.6489, 0.9374], ["Mg", 0.6708, 0.1657, 0.6654], ["Ga", 0.9144, 0.8252, 0.9344], ["O", 0.9861, 0.7805, 0.8614], ["O", 0.7687, 0.3015, 0.8853], ["O", 0.7486, 0.5352, 0.8504], ["N", 0.984, 0.9822, 0.9588], ["O", 0.8321, 0.1533, 0.6427], ["O", 0.0053, 0.5225, 0.8499], ["Ga", 0.9895, 0.2932, 0.6641], ["O", 0.5158, 0.5077, 0.6455], ["Mg", 0.6924, 0.3291, 0.8466]]}, "definitions": "The barrier for holes is the channel's valence edge less the insulator's, and that for electrons is the insulator's conduction edge less the channel's. By our own rule, the glass's valence edge passes over one filled level for every 20 anions, which in oxides usually puts it 0.2 to 0.7 eV under the highest, and with nitrogen can put it further. Its conduction edge passes over up to as many empty levels that are spread over fewer than ten atoms.", "run_times": ["r²SCAN and HSE06 on the channel's crystal (4 atoms): 11 s on 16 vCPUs (Intel Xeon).", "melt, quench and vibrations of the glass with PET-MAD, 6 runs (130 atoms): 2,520 to 3,074 s each on 4 vCPUs (AMD EPYC).", "r²SCAN relaxation of the glass in the DFT code, 6 runs (130 atoms): 175 to 736 s each on 16 vCPUs (Intel Xeon).", "levels of the glass in the DFT code, once with HSE06 and twice with dielectric-dependent PBE0, 6 runs (130 atoms): 606 to 897 s each on 16 vCPUs (Intel Xeon).", "melt and quench of the insulator on the channel with PET-MAD, 10 runs (311 atoms): 611 to 3,548 s each on 16 vCPUs (AMD EPYC, Intel Xeon).", "r²SCAN relaxation of the stack in the DFT code, 10 runs (401 atoms): 311 to 645 s each on 16 vCPUs (AMD EPYC, Intel Xeon)."]}